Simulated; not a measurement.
{"formula": "Rb2Sb4S7", "space_group": "P2_1/c", "property": "refractive index and optical absorption", "method": {"name": "r²SCAN+rVV10 by independent particles, moved to HSE06's gap, without excitons, local fields, phonons or spin–orbit coupling", "program": "dft", "known_error": "In our tests on 54 crystals with direct gaps over 1.2 eV, it missed the refractive index measured below the gap by 3% on average, while Abbe numbers were about a quarter too high, and absorption near the edge was often only half the measured."}, "notes": ["If p, d or f levels of Sb form a band edge, spin–orbit coupling mixes them, which can brighten a weak or forbidden transition, though not one that parity forbids, and can shrink the spread between polarisations.", "The onsets share the error of HSE06's gap. In our tests on 150 semiconductors to which it gave 1 to 4 eV, HSE06 missed the measured gap by 0.3 eV on average, and was up to about 1 eV too narrow in ionic ones.", "Coordinates of k are in the reciprocal axes of the conventional cell.", "The remaining notes are on the crystal's structure and ground state.", "A real form can lie above another if it is made at high pressure or temperature. DFT can also misrank two forms, as r²SCAN puts rutile above anatase, and hcp Co above bcc.", "The gap in r²SCAN+rVV10 is typically 20 to 30% too narrow, by our tests."], "caution": "Some of these results are doubtful; see the notes after them.", "values": {"refractive_index_at_long_wavelengths": 2.77, "electronic_permittivity": 7.65, "refractive_index_at_589_nm": 3.35, "refractive_index_at_589_nm_by_polarisation": {"at 17° from c": 2.73, "along b": 3.46, "at 22° from a": 3.77}, "birefringence_at_long_wavelengths": 0.523, "birefringence_at_589_nm": 1.045, "abbe_number": null, "onset_of_direct_absorption_at_1_per_μm_eV": 2.17, "onset_above_band_gap_eV": 0.3, "onset_of_direct_absorption_at_10_per_μm_eV": 2.46, "direct_absorption_at_589_nm_per_μm": 0.11, "efficiency_of_an_ideal_solar_cell_0.5_μm_thick_by_direct_absorption_percent": 16.4}, "structure": {"cell": {"a": 7.079, "b": 12.321, "c": 10.706, "beta": 128.38}, "sites": [["Rb", "4e", 0.1465, 0.0637, 0.3509], ["Sb", "4e", 0.3296, 0.1549, 0.0511], ["Sb", "4e", 0.4063, 0.6362, 0.6522], ["S", "2a", 0, 0, 0], ["S", "4e", 0.1723, 0.2284, 0.6494], ["S", "4e", 0.3188, 0.7003, 0.8261], ["S", "4e", 0.382, 0.5375, 0.2168]], "relaxed_in": "r²SCAN+rVV10", "starting_structure": "a measured one from the Crystallography Open Database"}, "ground_state": {"method": "r²SCAN+rVV10", "program": "dft", "energy_above_hull_meV_per_atom": 6, "magnetic_order": "none"}, "notes_on_the_results": {"notes": ["Every transition is moved up by 0.43 eV, which makes the least direct gap 1.95 eV, as in HSE06. The band gap in HSE06 is 1.86 eV, and without phonons nothing is absorbed between the two.", "The transition across r²SCAN+rVV10's least direct gap, at the zone-boundary point k = (0.5, 0, 0), is weak: its Kane energy 2|p|²/m is 0.08 eV, as a mean over polarisations. The first transition at that point whose mean Kane energy is 1 eV or more lies 0.19 eV higher.", "Some polarisation reaches 1 per μm at 2.14 eV, and at 2.40 eV all of them do, a spread of 0.26 eV. The first polarisation lies at 7° from a and the last at 23° from c, 82° apart.", "Up to 9 eV, the mean ε₂, smoothed by 0.1 eV, has a peak of 10 at 3.0 eV.", "Light of 589 nm lies above the direct gap, so the index there is the real part of a complex one, which we haven't tested and which can change fast with the wavelength. The mean index rises by 0.7933 from 656 to 486 nm, for an Abbe number of 3.0, which doesn't count, since the crystal absorbs at or near those wavelengths.", "Sunlight (AM1.5G) offers 17.9 mA/cm² above the band gap of 1.86 eV, of which a film 500 nm thick on a mirror, with no reflection at its front, absorbs 11.5 by direct transitions. With only the radiative loss of a perfect absorber with that gap, a film's efficiency would be 16.4%.", "The remaining notes are on the crystal's structure and ground state.", "The crystal lies 6 meV per atom above another structure of this formula, one built by analogy with a form of K₂Sb₄S₇, in space group C2/c."]}, "run_times": {"this_property": ["HSE06 single point with band energies (26 atoms, 20 k-points, bands at 7 k-points): 41 s on 32 vCPUs (AMD EPYC).", "r²SCAN+rVV10 single point with independent-particle optics (26 atoms, 24 k-points, 250 bands, k·p interpolation between the k-points): 55 s on 16 vCPUs (AMD EPYC).", "r²SCAN+rVV10 single point with independent-particle optics (26 atoms, 24 k-points, 1 k-point for the optics, 48 empty bands): 25 s on 16 vCPUs (AMD EPYC).", "Together these used 43 vCPU-minutes."]}}